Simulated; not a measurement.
{"step": "MoCpCl2* → MoCl2* + (Cp)*", "abbreviations": {"Cp": "cyclopentadienyl, C5H5"}, "face": "Mo(110)", "about": "Part of a network of reactions for the thermal atomic layer deposition of Mo on itself. The slab was cut from the crystal at rev-vdW-DF2's lattice (a = 3.149 Å), and is 6.7 Å thick, with its lowest 50% of atoms held. In rev-vdW-DF2's tests of this slab with Cl, CO and an adatom, a finer k-mesh than the energies' moved an energy of adsorption by up to 0.03 eV (1.5%), a wider cell (where the site was the same) by 0.02 eV (0.8%), and more held layers by 0.02 eV (0.9%), where the percentages are of those energies' mean size. ", "method": "Plane-wave PAW DFT in our DFT code. rev-vdW-DF2 made the structures and vibrations, from starts that learned potentials proposed, and r²SCAN+rVV10, optB88-vdW and RPBE are single points on those structures. optB88-vdW is close kin to rev-vdW-DF2, so their agreement shows little, and RPBE has no dispersion, so it binds large fragments too weakly. A star marks what is adsorbed. Each fragment is alone in its cell on a clean face, where a film that grows is crowded and rough. Energies are electronic, with no zero-point energy unless they say so. The slab is Mo64, with its lowest 32 atoms held, in a cell of 1.12 nm² by 25 Å, with a dipole correction. Its k-mesh is 2×2 shifted for structures and 3×3 for energies, which are extrapolated from a Gaussian smearing of 0.2 eV. Each energy had a search for lower electronic states. rev-vdW-DF2's also tested for a magnet, and the other methods have spin only where it found one. Wavenumbers are with the slab held still, so by the reduced mass the stretch of a bond to one of its atoms is too low, by up to about half where that atom is much the lighter. Reactants and products are each at their lowest found, and apart, from runs that aren't among those timed here. Atoms count as bonded within 1.22 times the sum of their covalent radii plus 0.1 Å, and hollows of different stacking aren't told apart.", "search": "The learned potential PET-MAD began 64 scans, and refined the lowest, which it also tried at 24 other places. Another learned potential climbed from 32 copies of the lowest tops. DFT tried 2 of the lowest paths, and a lower one may exist. Moves between sites and conformers are taken to be faster than the step. One calculator jumped between all these structures, which is the likely cause of any warning on its trajectory's energy.", "known_errors": ["Against 15 barriers of small molecules on Ru, Rh, Ir and NiAl, derived from measurements (three are those of functionals that match molecular beams, one of them RPBE), the mean absolute error was 0.41 eV (46% of the mean size) in rev-vdW-DF2, 0.50 (55%) in r²SCAN+rVV10, 0.35 (39%) in optB88-vdW and 0.16 (18%) in RPBE. On average rev-vdW-DF2 put the 7 from the gas 0.56 eV (77%) too low, the 5 splittings on the surface 0.29 eV (31%) too low and the 3 recombinations 0.28 eV (22%) too high. In rev-vdW-DF2, 29 differences between them of over 0.2 eV (0.87 on average) were 58% off, and 86% had the right sign. So rev-vdW-DF2 missed our pass mark (0.2 eV and 25%, with differences under 50% off and 85% right in sign). RPBE met it. Trends between faces are barely tested. No measured case had a halogen, a precursor or a large ligand, or was on Mo or a silicide.", "In all 26 whole reactions that were checked against tabulated enthalpies (of metal halides, carbonyls and RuO₄), all four methods put the way from the gaseous precursor to the film too far uphill, by a mean 1.6 to 1.9 eV a molecule (47% to 57% of the mean size). Their spread doesn't show this error, and how it's shared among the steps is unknown.", "A random 162 steps were searched again on PET-MAD alone, about three times as hard and from another seed. In rev-vdW-DF2 its top was over 0.1 eV lower (about 14% of a typical barrier) in 24, and that much higher in 11. Only 10 of the lower ones were converged saddles that lead to the products, and those were at most 0.5 eV lower.", "As a test of the program alone, VASP made r²SCAN+rVV10 single points on the same structures for 1099 steps of smaller fragments without spin. Its barriers differed from our DFT code's by a mean 0.004 eV (0.6% of their mean size), and by at most 0.03."], "outcome": "On the lowest proposed path DFT couldn't converge this step's saddle, so the barrier is only an estimate, which may be too high or too low. The top is no stationary point: DFT relaxed it with its reacting coordinates held where PET-MAD's path was highest, and with springs on any other bond within the adsorbate that was about to part. Its distances from the slab were held too, as a first relaxation slid away from that point or was otherwise unsound. ", "reaction_energy_eV": {"rev-vdW-DF2": -0.51, "r²SCAN+rVV10": -0.42, "optB88-vdW": -0.47, "RPBE": -0.43, "range": "0.09 eV, 20% of their mean size (0.09 eV without RPBE)", "signs": "agree"}, "in_rev-vdW-DF2": {"apart": {"MoCpCl2*": "Mo to 4 Mo; Cl to 3 Mo (×2)", "MoCl2*": "Mo to 4 Mo; Cl to 1 Mo (×2)", "(Cp)*": "C to 2 Mo (×4); C to 1 Mo"}, "at_the_top": {"bonds_to_the_slab_Å": {"Mo1–Mo(s)": [2.48, 2.52, 2.61, 3.07], "C2–Mo(s)": [2.35], "C8–Mo(s)": [2.27], "C10–Mo(s)": [2.33, 2.44, 2.52], "H11–Mo(s)": [2.05], "Cl12–Mo(s)": [2.54, 2.69], "Cl13–Mo(s)": [2.49, 2.58]}, "own_bonds_Å": {"C2–C4": 1.41, "Mo1–C6": 2.38, "C4–C6": 1.4, "Mo1–C8": 2.45, "C6–C8": 1.46, "C2–C10": 1.49, "C8–C10": 1.51, "C10–H11": 1.15, "Mo1–Cl12": 2.47, "Mo1–Cl13": 2.71}, "bader_charge_e": -1.57, "bader_charges_e": {"Mo1": 0.54, "C2": -0.2, "C4": -0.01, "C6": -0.18, "C8": -0.28, "C10": -0.37, "Cl12": -0.63, "Cl13": -0.61}, "work_function_eV": {"clean": 4.84, "with_it": 4.03}, "d_band_centre_of_the_bonded_atoms_when_clean_eV": -0.21, "largest_move_of_a_slab_atom_Å": 0.34, "wavenumbers_cm-1": "19i 34 90 100 129 147 165 170 187 192 224 230 252 262 301 532 552 577 681 744 799 816 853 876 882 987 1045 1066 1087 1096 1212 1277 1372 1399 2434 3001 3020 3022 3124"}}, "run_times": ["a search for a fragment's poses with the learned potential PET-MAD (77 atoms): 757 s on 16 vCPUs (AMD EPYC).", "a search for a step's saddles with the learned potential PET-MAD (77 atoms): 4,677 s on 16 vCPUs (AMD EPYC).", "rev-vdW-DF2 search for a saddle and its ends in our DFT code, with the learned potential PET-MAD choosing the steps (77 atoms): 2,118 s on 16 vCPUs (AMD EPYC).", "rev-vdW-DF2 relaxation of a slab in our DFT code (64 atoms): 29 s on 16 vCPUs (AMD EPYC).", "rev-vdW-DF2 single point on a slab in our DFT code, with a search for lower electronic states, 3 runs (64 to 77 atoms): 20 to 448 s each on 16 vCPUs (AMD EPYC, Intel Xeon).", "r²SCAN+rVV10 single point on a slab in our DFT code, with a search for lower electronic states, 2 runs (64 to 77 atoms): 166 to 211 s each on 16 vCPUs (AMD EPYC).", "optB88-vdW single point on a slab in our DFT code, with a search for lower electronic states, 2 runs (64 to 77 atoms): 41 to 94 s each on 16 vCPUs (AMD EPYC).", "RPBE single point on a slab in our DFT code, with a search for lower electronic states, 2 runs (64 to 77 atoms): 45 to 65 s each on 16 vCPUs (AMD EPYC).", "searches for saddles and their ends with a learned potential, and not DFT (77 atoms): 28 s on one shared H100.", "rev-vdW-DF2 relaxation of a held top in our DFT code, with the learned potential PET-MAD choosing the steps (77 atoms): 133 s on 16 vCPUs (AMD EPYC).", "rev-vdW-DF2 force constants of an adsorbate by finite differences in our DFT code, 3 runs (77 atoms): 591 to 733 s each on 16 vCPUs (AMD EPYC)."]}